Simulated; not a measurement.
{"what": "Decomposition of PhEt in the gas", "formula": "C8H10", "abbreviations": {"PhEt": "ethylbenzene, C8H10"}, "about": "The first step by which one uncharged molecule falls into two, in the gas, which competes with atomic layer deposition. Routes of several steps, chains of radicals, reactions between molecules and those on surfaces weren't searched, and any of them can be far faster. The molecule is a precursor, a co-reactant or a possible by-product of a cycle that deposits a conductor, and may never have been made. Formulas show which atoms are joined, and no multiple bonds.", "method": {"program": "The DFT code, in Gaussian basis sets, with all electrons and scalar relativity (X2C), but for the values that are marked as in plane waves.", "search": "The learned potential OrbMol-v2 searched each species' shapes, conformers and spins. It also ranked the breaking of every bond outside a ring, and the usual eliminations, in which an atom or group moves through a ring of up to six to another that then leaves. It sought the saddles of up to six with low products. DFT followed the loss of each ligand from a metal, and what the potential found likeliest of the rest. Retro-ene steps, those that break two bonds of a ring, and most within one alkyl group weren't searched.", "structures": "The lowest few forms of each low spin, and the saddles, were relaxed in PBE0-D3(BJ), which also gave the harmonic vibrations. That used x2c-TZVPPall on C and H, and the energies' basis on other atoms.", "energies": "Single points on those structures, each with a search for lower electronic states, in x2c-TZVPPall (quadruple zeta from K on) with added diffuse functions, and with no counterpoise correction. Open shells are unrestricted, and so is a singlet where that lowers it. Each species has the spin that is lowest in ωB97M-V, which is the main method, and a saddle has the molecule's. ωB97M(2) is a double hybrid, which can fail badly for a partly filled d shell.", "CCSD(T)": "On restricted Hartree–Fock orbitals, in x2c-TZVPPall, plus MP2's change on going to x2c-QZVPPall with added diffuse functions. Hf to Hg instead have cc-pwCVTZ-PP and cc-pwCVQZ-PP, with core potentials. The valence is correlated, with any shells just under it. It isn't extrapolated to a complete basis.", "plane_waves": "Four functionals that are used on metals' surfaces are shown for comparison, and enter no rate. They are PAW single points on the same structures and spins, with 10 Å or more between periodic images, and cutoffs centred on 510 or 570 eV. RPBE has no dispersion, and optB88-vdW is close kin to rev-vdW-DF2, so their agreement shows little.", "thermal_terms": "An ideal gas of rigid rotors with unscaled harmonic vibrations, in one conformer. The entropy of modes under about 100 cm⁻¹ is damped by Grimme's formula. All the methods share these terms, and the spin–orbit shift.", "charges_and_bond_orders": "Intrinsic charges come from the DFT code's own form of intrinsic atomic orbitals, and bond orders are Wiberg–Mayer indices in similar orbitals.", "rates": "A channel with a saddle has transition-state theory's rate, with no tunnelling. One without is a rough ceiling, as no path was calculated: the equilibrium constant, times the rate at which its products would rejoin at every collision of hard spheres 5 Å across. That ceiling and kT/h cap every channel. A barrier to rejoining, a change of spin or the need to line up can make the real rate lower by powers of ten. Each is then slowed to 100 Pa of N2 by Lindemann and Hinshelwood's formula, with strong collisions and harmonic states. They're forward rates alone, and an error of 10 kJ/mol changes one 8-fold at 300 °C. The shared entropies' error can be tenfold too, and isn't in the spread."}, "check_against_measurements": "On 36 measured main-group bond enthalpies (nearly all to H, halogens or alkyls, and none of them to Ga or In), ωB97M-V is off by a mean of 10 kJ/mol (3.1%), and passes the marks that were set beforehand. Against 5 measured rates of silanes' and aluminium alkyls' eliminations at high pressure, the rates were off by a mean factor of 18.1 in ωB97M-V, 19.8 in PBE0-D3(BJ) and 86.0 in r²SCAN-D4. As free-energy barriers, in ωB97M-V, 8 differences between them of over 0.2 eV (0.68 on average) were 29% off, and 100% had the right sign. So ωB97M-V missed our pass mark (tenfold, with differences under 50% off and 85% right in sign). No transition metal's rate was checked, nor the slowing at low pressure.", "searched": {"starts_of_the_molecule": 24, "channels_ranked_by_the_learned_potential": 12, "saddles_sought": 1, "saddles_that_it_found": 1}, "doubts": ["A molecule with a ring or a multiple bond often falls apart fastest by a shift of hydrogen, a retro-ene step or its ring's opening, which the total lacks."], "channels": [{"reaction": "PhEt → cyclo[C(CH2)CHCHCHCHCH] + CH3", "how": "a covalent bond breaks", "products_less_the_molecule": {"enthalpy_at_298_K_kJ_per_mol": {"ωB97M-V": 328.0, "PBE0-D3(BJ)": 315.6, "r²SCAN-D4": 286.4, "ωB97M(2)": 333.6, "CCSD(T)": 323.3}, "agreement": "They agree on its sign, and span 47 kJ/mol, or 14% of ωB97M-V's.", "the_same_in_plane_waves": {"rev-vdW-DF2": 313.4, "r²SCAN+rVV10": 288.1, "optB88-vdW": 305.6, "RPBE": 280.8}, "PBE0-D3(BJ)_entropy_at_298_K_and_1_bar_J_per_mol_K": 158}, "ceiling_on_the_forward_rate_at_300_°C": {"log10_per_s_in_100_Pa_of_N2": {"ωB97M-V": -11.3, "PBE0-D3(BJ)": -10.2, "r²SCAN-D4": -7.6, "ωB97M(2)": -11.9, "CCSD(T)": -10.9}, "in_ωB97M-V": {"at_high_pressure": {"log10_per_s": -11.3, "Arrhenius_energy_kJ_per_mol": 332, "log10_of_the_prefactor_per_s": 18.9}, "log10_of_the_share_of_10_Pa_of_this_reactant_that_this_step_alone_would_split_at_equilibrium": -8.7}}}, {"reaction": "PhEt → cyclo[C(CHCH3)CHCHCHCHCH] + H", "how": "a covalent bond breaks", "products_less_the_molecule": {"enthalpy_at_298_K_kJ_per_mol": {"ωB97M-V": 365.8, "PBE0-D3(BJ)": 347.5, "r²SCAN-D4": 338.8, "ωB97M(2)": 370.4, "CCSD(T)": 367.6}, "agreement": "They agree on its sign, and span 32 kJ/mol, or 9% of ωB97M-V's.", "the_same_in_plane_waves": {"rev-vdW-DF2": 354.6, "r²SCAN+rVV10": 339.0, "optB88-vdW": 351.4, "RPBE": 333.2}, "PBE0-D3(BJ)_entropy_at_298_K_and_1_bar_J_per_mol_K": 121}, "ceiling_on_the_forward_rate_at_300_°C": {"log10_per_s_in_100_Pa_of_N2": {"ωB97M-V": -16.3, "PBE0-D3(BJ)": -14.6, "r²SCAN-D4": -13.8, "ωB97M(2)": -16.7, "CCSD(T)": -16.4}, "in_ωB97M-V": {"at_high_pressure": {"log10_per_s": -16.3, "Arrhenius_energy_kJ_per_mol": 369, "log10_of_the_prefactor_per_s": 17.4}, "log10_of_the_share_of_10_Pa_of_this_reactant_that_this_step_alone_would_split_at_equilibrium": -11.4}}}], "these_channels_together": {"conditions": "10 Pa of the vapour in 100 Pa of N2. In ωB97M-V at 300 °C the fastest is PhEt → cyclo[C(CH2)CHCHCHCHCH] + CH3, which has only a ceiling. It's for single molecules, with no oligomer counted.", "fastest_of_them_at_300_°C": "the same in every method", "log10_of_the_ceiling_on_the_forward_rate_per_s": {"100 °C": {"ωB97M-V": -27.5, "PBE0-D3(BJ)": -25.8, "r²SCAN-D4": -21.7, "ωB97M(2)": -28.3, "CCSD(T)": -26.9}, "200 °C": {"ωB97M-V": -17.7, "PBE0-D3(BJ)": -16.4, "r²SCAN-D4": -13.1, "ωB97M(2)": -18.4, "CCSD(T)": -17.2}, "300 °C": {"ωB97M-V": -11.3, "PBE0-D3(BJ)": -10.2, "r²SCAN-D4": -7.6, "ωB97M(2)": -11.9, "CCSD(T)": -10.9}, "400 °C": {"ωB97M-V": -6.9, "PBE0-D3(BJ)": -5.9, "r²SCAN-D4": -3.6, "ωB97M(2)": -7.3, "CCSD(T)": -6.5}}, "spread_across_methods_in_powers_of_ten": {"100 °C": 6.6, "200 °C": 5.2, "300 °C": 4.3, "400 °C": 3.7}, "°C_at_which_the_ceiling_on_the_forward_rate_reaches_0.01_per_s": {"ωB97M-V": 555, "PBE0-D3(BJ)": 525, "r²SCAN-D4": 455, "ωB97M(2)": 570, "CCSD(T)": 545}, "°C_at_which_PhEt → cyclo[C(CH2)CHCHCHCHCH] + CH3_alone_would_split_1%_of_10_Pa_of_its_reactant_at_equilibrium": {"ωB97M-V": 745, "PBE0-D3(BJ)": 705, "r²SCAN-D4": 620, "ωB97M(2)": 760, "CCSD(T)": 730}}, "species": [{"species": "PhEt", "spin_in_ωB97M-V": "singlet", "in_PBE0-D3(BJ)": {"bond_lengths_Å": {"C–H": [1.08, 1.09], "C–C": [1.39, 1.5, 1.52]}, "dipole_moment_D": 0.42, "highest_filled_level_eV": -6.97, "orbital_gap_eV": 6.73, "zero_point_energy_kJ_per_mol": 412.8, "entropy_at_298_K_J_per_mol_K": 350, "atoms_Å": "C 0.000 0.000 0.000; H 0.181 -0.827 0.689; H 0.218 0.933 0.523; H -1.062 -0.009 -0.252; C 0.856 -0.142 -1.254; H 1.914 -0.106 -0.979; H 0.676 0.709 -1.917; C 0.576 -1.418 -1.992; C -0.412 -1.474 -2.971; H -0.956 -0.571 -3.228; C -0.705 -2.662 -3.622; H -1.475 -2.683 -4.385; C -0.012 -3.820 -3.303; H -0.237 -4.748 -3.813; C 0.976 -3.778 -2.331; H 1.528 -4.676 -2.079; C 1.265 -2.587 -1.684; H 2.042 -2.560 -0.927"}}, {"species": "cyclo[C(CH2)CHCHCHCHCH]", "spin_in_ωB97M-V": "doublet", "in_PBE0-D3(BJ)": {"bond_lengths_Å": {"C–H": [1.08], "C–C": [1.38, 1.39, 1.4, 1.42]}, "atoms_Å": "C 0.000 0.000 0.000; H 0.689 0.722 -0.417; H -0.800 -0.363 -0.630; C 0.140 -0.451 1.318; C 1.185 0.020 2.150; H 1.885 0.743 1.748; C 1.317 -0.427 3.446; H 2.125 -0.052 4.063; C 0.421 -1.358 3.967; H 0.530 -1.708 4.986; C -0.616 -1.837 3.168; H -1.315 -2.560 3.570; C -0.758 -1.396 1.871; H -1.566 -1.771 1.254"}}, {"species": "CH3", "spin_in_ωB97M-V": "doublet", "in_PBE0-D3(BJ)": {"bond_lengths_Å": {"C–H": [1.08]}, "atoms_Å": "C 0.000 0.000 0.000; H 0.208 0.568 0.894; H -0.318 -1.029 0.076; H 0.110 0.460 -0.970"}}, {"species": "cyclo[C(CHCH3)CHCHCHCHCH]", "spin_in_ωB97M-V": "doublet", "in_PBE0-D3(BJ)": {"bond_lengths_Å": {"C–H": [1.08, 1.09, 1.1], "C–C": [1.38, 1.39, 1.41, 1.42, 1.48]}, "atoms_Å": "C 0.000 0.000 0.000; H -0.428 0.837 0.564; H -0.840 -0.650 -0.270; H 0.644 -0.559 0.678; C 0.746 0.464 -1.196; H 1.800 0.221 -1.275; C 0.173 1.206 -2.246; C -1.190 1.581 -2.252; H -1.825 1.292 -1.423; C -1.722 2.310 -3.295; H -2.770 2.586 -3.275; C -0.927 2.691 -4.371; H -1.351 3.262 -5.188; C 0.420 2.334 -4.389; H 1.045 2.628 -5.223; C 0.961 1.608 -3.352; H 2.009 1.332 -3.370"}}, {"species": "H", "spin_in_ωB97M-V": "doublet"}], "relaxed_again_in_plane_waves": {"method": "From the same search, relaxed in rev-vdW-DF2 with the spin held, and with vibrations by finite differences. Its entropy is harmonic, at 1 bar, with softer modes raised to 50 cm⁻¹.", "species": [{"species": "PhEt", "in_rev-vdW-DF2": {"spin": "singlet", "entropy_at_298_K_J_per_mol_K": 357, "wavenumbers_cm⁻¹_(imaginary_as_negative)": "41 129 217 300 350 398 487 549 618 692 745 766 770 825 890 950 952 970 995 1026 1027 1049 1090 1150 1168 1198 1233 1303 1319 1342 1360 1438 1444 1445 1458 1486 1581 1601 2937 2942 2972 3012 3013 3061 3061 3078 3086 3099"}}]}, "run_times": ["search over shapes, conformers and spins, with the learned potential OrbMol-v2, 4 runs (4 to 18 atoms): 16 to 52 s each on 4 vCPUs (AMD EPYC, Intel Xeon).", "rev-vdW-DF2 relaxations and vibrations in plane waves, in the DFT code (18 atoms): 1,439 s on 8 vCPUs (AMD EPYC).", "single points in four functionals in plane waves, in the DFT code, 6 runs (1 to 18 atoms): 67 to 234 s each on 8 vCPUs (AMD EPYC).", "PBE0-D3(BJ) relaxations and vibrations, in the DFT code, 2 runs (17 to 18 atoms): 37 to 89 s each on 8 vCPUs (AMD EPYC).", "single points in four functionals, with PBE0's charges and bond orders, in the DFT code, 2 runs (17 to 18 atoms): 42 to 67 s each on 8 vCPUs (AMD EPYC).", "survey of the ways to fall apart, with the learned potential OrbMol-v2 (18 atoms): 39 s on 4 vCPUs (AMD EPYC).", "CCSD(T) in a triple-zeta basis, and MP2 in a quadruple-zeta one, in the DFT code, 3 runs (14 to 18 atoms): 145 to 974 s each on 16 vCPUs (AMD EPYC).", "PBE0-D3(BJ) relaxations and vibrations, in the DFT code, 3 runs (1 to 14 atoms): 3 to 70 s each on 4 vCPUs (AMD EPYC).", "single points in four functionals, with PBE0's charges and bond orders, in the DFT code, 3 runs (1 to 14 atoms): 4 to 78 s each on 4 vCPUs (AMD EPYC).", "CCSD(T) in a triple-zeta basis, and MP2 in a quadruple-zeta one, in the DFT code, 2 runs (1 to 4 atoms): 2 to 4 s each on 4 vCPUs (AMD EPYC).", "search for a saddle point, with the learned potential OrbMol-v2 (18 atoms): 201 s on 4 vCPUs (AMD EPYC)."]}